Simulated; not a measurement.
{"formula": "ZrRh2IrB", "space_group": "P4/mmm", "property": "Bader charges", "method": {"name": "r²SCAN, with Bader's analysis of the density", "program": "our DFT code", "known_error": "In our tests on over 100 crystals, our DFT code's and VASP's mean charges of an element differed by 0.01 e in the median, and by about 0.3 e at most, in perchlorates, where our DFT code's match a calculation with all the electrons."}, "notes": ["A Bader charge is not an oxidation state: in a salt it's usually smaller, and in an alloy it also counts how the atoms share the space.", "Our own script averages the atoms' charges, and gives any maximum of the density on a bond between two like atoms of a non-metal or metalloid to those atoms.", "Electrons between the atoms, as in an electride, count as an atom's unless the density has a maximum there.", "The values leave out spin–orbit coupling."], "caution": "The crystal's structure or ground state is in some doubt; see the notes after the results.", "structure": {"cell": {"a": 4.128, "c": 4.114}, "sites": [["Zr", "1a", 0, 0, 0], ["Rh", "2e", 0, 0.5, 0.5], ["Ir", "1c", 0.5, 0.5, 0], ["B", "1d", 0.5, 0.5, 0.5]], "relaxed_in": "r²SCAN", "starting_structure": "a calculated one from the Alexandria database"}, "values": {"mean_charges_e": {"Zr": 1.9, "Rh": -0.52, "Ir": -0.9, "B": 0.04}, "mean_basin_volumes_Å3": {"Zr": 12.7, "Rh": 16.4, "Ir": 18.9, "B": 5.8}}, "ground_state": {"method": "r²SCAN", "program": "our DFT code", "energy_above_hull_meV_per_atom": 81, "magnetic_order": "none"}, "notes_on_the_results": {"notes": ["The remaining notes are on the crystal's structure and ground state.", "The ground state's bands, in r²SCAN, touch or overlap only slightly, and that functional can close a real gap."]}, "run_times": {"this_property": ["Our DFT code, r²SCAN single point with Bader charges (5 atoms, 1,152 k-points): 31 s on 4 vCPUs (Intel Xeon)."]}}